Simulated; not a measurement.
{"formula": "Ag2SbBS4", "space_group": "Pmn2_1", "property": "surface energy and band edges", "of": {"face": "(0 1 0)", "termination": "2 Ag, with 2 S at 0.08 Å beneath it as cut"}, "method": {"name": "r²SCAN on a slab, with HSE06 for the band edges that are marked so", "program": "dft", "known_error": "In our tests on ten faces, ionisation energies were on average 0.4 eV off in HSE06 and 0.8 in r²SCAN, and up to 1.1 and 1.7 too low (MgO), and seven faces' affinities 0.3 and 0.4 eV off on average, and up to 0.9 and 1.2; the surface energy is untested."}, "notes": ["The cut breaks 7.9 Ag–S (2.61 Å) bonds per nm², for the two new faces together.", "The slab is bare and stoichiometric. A learned potential (PET-OMat) chose its cut and starting positions, from which r²SCAN relaxed it, with its middle held. A reconstruction may have been missed.", "The values leave out spin–orbit coupling.", "The remaining notes are on the crystal's structure and ground state.", "r²SCAN puts Cu's and Ag's filled d levels too high, so such a compound's gap is typically 0.6 to 1.1 eV too narrow, and can close."], "caution": "Some of these results are doubtful; see the notes after them.", "values": {"surface_energy_J_per_m2": 0.25, "ionisation_energy_eV": 5.54, "electron_affinity_eV": 4.19, "ionisation_energy_hse06_eV": 5.94, "electron_affinity_hse06_eV": 4.03, "gap_at_face_eV": 1.35, "tensile_surface_stress_averaged_over_directions_N_per_m": 0.0, "outer_atoms_move_out_from_slab_middle_A": {"Ag": -0.46}}, "structure": {"cell": {"a": 8.461, "b": 6.434, "c": 6.02}, "sites": [["Ag", "4b", 0.2524, 0.1869, 0], ["Sb", "2a", 0, 0.2893, 0.4675], ["B", "2a", 0, 0.6552, 0.9903], ["S", "2a", 0, 0.371, 0.8803], ["S", "2a", 0, 0.6499, 0.3214], ["S", "4b", 0.1871, 0.8003, 0.9076]], "relaxed_in": "r²SCAN", "starting_structure": "a calculated one from the Alexandria database", "slab": {"atoms": 48, "thickness_A": 19.3, "surface_cell": {"a": 6.02, "b": 8.46, "gamma": 90.0}}}, "ground_state": {"method": "r²SCAN", "program": "dft", "energy_above_hull_meV_per_atom": 58, "magnetic_order": "none"}, "notes_on_the_results": {"notes": ["The final run, on a finer mesh than the relaxation's, leaves forces of up to 0.09 eV/Å, so the moves are rough."]}, "run_times": {"this_property": ["The learned potential PET-OMat, first guess at the structure, which DFT may not use (16 atoms): 16 s on 4 vCPUs (AMD EPYC).", "The learned potential PET-OMat, screening and relaxations of candidate slabs, 3 runs (at most 128 atoms): from 68 s (1 face) to 9.5 min (12 faces) on 16 vCPUs (AMD EPYC), summing to 12 min.", "r²SCAN relaxation in a fixed cell, 8 runs (cell with vacuum): from 9 s (32 atoms, 6 k-points, 6 steps) to 50 s (48 atoms, 6 k-points, 7 steps) on 16 vCPUs, summing to 4.8 min.", "r²SCAN single point, 10 runs: from 13 s (16 atoms, 48 k-points) to 49 s (32 atoms, 8 k-points, cell with vacuum) on 4 vCPUs (Intel Xeon), summing to 4.9 min.", "r²SCAN single point, 8 runs: from 20 s (48 atoms, 8 k-points, cell with vacuum) to 5.4 min (48 atoms, 81 k-points, cell with vacuum) on 16 vCPUs, summing to 9.4 min.", "r²SCAN single point with band energies, 4 runs (48 atoms, cell with vacuum): from 39 s (8 k-points, bands at 14 k-points) to 83 s (16 k-points, bands at 16 k-points) on 16 vCPUs, summing to 4.3 min.", "r²SCAN single point with band energies, 2 runs (16 atoms, bands at 1 k-point): 12 s (24 k-points) and 17 s (54 k-points) on 4 vCPUs (Intel Xeon).", "HSE06 single point with band energies (16 atoms, 54 k-points, bands at 5 k-points): 36 s on 16 vCPUs (AMD EPYC).", "HSE06 single point, 4 runs (32 atoms, 4 k-points, cell with vacuum): 28 to 96 s each on 16 vCPUs, summing to 3.8 min.", "Together these used 9.6 vCPU-hours.", "These runs were for 5 cuts of its faces together."]}}